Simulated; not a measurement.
{"step": "CH3C(CH2)CHC(CH3)CH2O* → CH3C(CH)CHC(CH3)CH2O* + H*", "face": "Ru(0001)", "about": "Part of a network of reactions for the thermal atomic layer deposition of Ru on itself. The slab was cut from the crystal at rev-vdW-DF2's lattice (a = 2.711, c = 4.276 Å), and is 6.4 Å thick, with its lowest 50% of atoms held. In rev-vdW-DF2's tests of this slab with Cl, CO and an adatom, a finer k-mesh than the energies' moved an energy of adsorption by up to 0.01 eV (0.5%), a wider cell (where the site was the same) by 0.01 eV (0.6%), and more held layers by 0.07 eV (3.3%), where the percentages are of those energies' mean size.", "method": "Plane-wave PAW DFT in our DFT code. rev-vdW-DF2 made the structures and vibrations, from starts that learned potentials proposed, and r²SCAN+rVV10, optB88-vdW and RPBE are single points on those structures. optB88-vdW is close kin to rev-vdW-DF2, so their agreement shows little, and RPBE has no dispersion, so it binds large fragments too weakly. A star marks what is adsorbed. Each fragment is alone in its cell on a clean face, where a film that grows is crowded and rough. Energies are electronic, with no zero-point energy unless they say so. The slab is Ru64, with its lowest 32 atoms held, in a cell of 1.02 nm² by 25 Å, with a dipole correction. Its k-mesh is 2×2 shifted for structures and 3×3 shifted for energies, which are extrapolated from a Gaussian smearing of 0.2 eV. Each energy had a search for lower electronic states. rev-vdW-DF2's also tested for a magnet, and the other methods have spin only where it found one. Wavenumbers are with the slab held still, so by the reduced mass the stretch of a bond to one of its atoms is too low, by up to about half where that atom is much the lighter. Reactants and products are each at their lowest found, and apart, from runs that aren't among those timed here. Atoms count as bonded within 1.22 times the sum of their covalent radii plus 0.1 Å, and hollows of different stacking aren't told apart.", "search": "The learned potential PET-MAD began 18 scans and 40 guesses with the bonds half made, and refined the lowest, which it also tried at 24 other places. Another learned potential climbed from 32 copies of the lowest tops. DFT tried 3 of the lowest paths, and a lower one may exist. Moves between sites and conformers are taken to be faster than the step. One calculator jumped between all these structures, which is the likely cause of any warning on its trajectory's energy.", "known_errors": ["Against 15 barriers of small molecules on Ru, Rh, Ir and NiAl, derived from measurements (three are those of functionals that match molecular beams, one of them RPBE), the mean absolute error was 0.41 eV (46% of the mean size) in rev-vdW-DF2, 0.50 (55%) in r²SCAN+rVV10, 0.35 (39%) in optB88-vdW and 0.16 (18%) in RPBE. On average rev-vdW-DF2 put the 7 from the gas 0.56 eV (77%) too low, the 5 splittings on the surface 0.29 eV (31%) too low and the 3 recombinations 0.28 eV (22%) too high. In rev-vdW-DF2, 29 differences between them of over 0.2 eV (0.87 on average) were 58% off, and 86% had the right sign. So rev-vdW-DF2 missed our pass mark (0.2 eV and 25%, with differences under 50% off and 85% right in sign). RPBE met it. Trends between faces are barely tested. No measured case had a halogen, a precursor or a large ligand, or was on Mo or a silicide.", "A random 162 steps were searched again on PET-MAD alone, about three times as hard and from another seed. In rev-vdW-DF2 its top was over 0.1 eV lower (about 14% of a typical barrier) in 24, and that much higher in 11. Only 10 of the lower ones were converged saddles that lead to the products, and those were at most 0.5 eV lower.", "As a test of the program alone, VASP made r²SCAN+rVV10 single points on the same structures for 1099 steps of smaller fragments without spin. Its barriers differed from our DFT code's by a mean 0.004 eV (0.6% of their mean size), and by at most 0.03."], "outcome": "The top is a saddle that was converged on DFT's forces, with a negative curvature along its mode. DFT relaxations from its two sides gave the structures before and after it. Those could stop at 0.05 eV/Å, so either may be a shelf and no true minimum.", "top_above_the_reactants_eV": {"rev-vdW-DF2": 0.38, "r²SCAN+rVV10": 0.41, "optB88-vdW": 0.42, "RPBE": 0.34, "range": "0.08 eV, 21% of their mean size (0.04 eV without RPBE)"}, "reaction_energy_eV": {"rev-vdW-DF2": -0.53, "r²SCAN+rVV10": -0.58, "optB88-vdW": -0.47, "RPBE": -0.54, "range": "0.11 eV, 21% of their mean size (0.11 eV without RPBE)", "signs": "agree"}, "rates": {"about": "By transition-state theory, at kT/h over the highest in free energy of the top and the two sides, with no tunnelling, diffusion or count of equivalent paths. Where two fragments meet, a constant is per site, and is to be multiplied by both coverages. The adsorbate's atoms vibrate harmonically on a rigid slab, with imaginary modes and those under 50 cm⁻¹ raised to that, which understates the entropy of what is loosely bound.", "°C": [200, 300, 400], "forward": {"rev-vdW-DF2_zero_point_change_to_the_top_eV": -0.13, "rev-vdW-DF2_prefactor_over_the_top_at_300_°C_per_s": "1.7e+13", "log10_rate_constant_per_s": {"rev-vdW-DF2": [10.5, 11.0, 11.4], "r²SCAN+rVV10": [10.1, 10.7, 11.2], "optB88-vdW": [10.0, 10.6, 11.1], "RPBE": [10.9, 11.3, 11.7], "range": [0.9, 0.7, 0.6], "range_without_RPBE": [0.5, 0.4, 0.3]}}, "backward": {"rev-vdW-DF2_zero_point_change_to_the_top_eV": -0.01, "rev-vdW-DF2_prefactor_over_the_top_at_300_°C_per_s": "2.3e+13", "log10_rate_constant_per_s": {"rev-vdW-DF2": [3.7, 5.4, 6.7], "r²SCAN+rVV10": [2.8, 4.7, 6.1], "optB88-vdW": [3.8, 5.6, 6.8], "RPBE": [4.0, 5.7, 6.9], "range": [1.2, 1.0, 0.8], "range_without_RPBE": [1.0, 0.9, 0.7]}}}, "in_rev-vdW-DF2": {"apart": {"CH3C(CH2)CHC(CH3)CH2O*": "C to 3 Ru; C to 1 Ru (×2); C to 2 Ru; O to 2 Ru", "CH3C(CH)CHC(CH3)CH2O*": "C to 3 Ru; H to 1 Ru; C to 1 Ru (×3); O to 2 Ru", "H*": "H to 3 Ru"}, "along_the_path": {"before": {"eV_against_the_top_on_the_structures_mesh": -0.29, "parting_C1–H2_Å": 1.14, "bonded": "C to 2 Ru; H to 1 Ru; C to 1 Ru (×3); O to 2 Ru"}, "top": {"eV_against_the_top_on_the_structures_mesh": 0.0, "parting_C1–H2_Å": 1.55, "bonded": "C to 3 Ru; H to 1 Ru; C to 1 Ru (×3); O to 2 Ru"}, "after": {"eV_against_the_top_on_the_structures_mesh": -0.66, "parting_C1–H2_Å": 2.74, "bonded": "C to 3 Ru; H to 3 Ru; C to 1 Ru (×3); O to 2 Ru"}}, "at_the_top": {"bonds_to_the_slab_Å": {"C1–Ru(s)": [2.08, 2.18, 2.35], "H2–Ru(s)": [1.67], "C4–Ru(s)": [2.19], "C9–Ru(s)": [2.26], "C11–Ru(s)": [2.22], "O19–Ru(s)": [2.1, 2.15]}, "own_bonds_Å": {"C1–C4": 1.45, "C4–C5": 1.51, "C4–C9": 1.48, "C9–C11": 1.45, "C11–C12": 1.52, "C11–C16": 1.53, "C16–O19": 1.44}, "bader_charge_e": -1.04, "bader_charges_e": {"C1": -0.34, "C4": -0.07, "C5": 0.03, "C9": -0.13, "C11": -0.09, "C12": 0.02, "C16": 0.48, "O19": -1.0}, "work_function_eV": {"clean": 5.3, "with_it": 4.17}, "d_band_centre_of_the_bonded_atoms_when_clean_eV": -1.46, "largest_move_of_a_slab_atom_Å": 0.12, "wavenumbers_cm-1": "850i 88 109 115 146 169 207 229 245 262 285 330 351 357 397 406 487 508 528 590 641 763 839 898 905 920 939 951 992 1003 1009 1070 1109 1196 1197 1269 1298 1315 1341 1351 1366 1412 1418 1426 1427 1431 1835 2616 2814 2883 2897 2905 2925 2943 2969 2999 3060", "structure_Å": "C1 0.00 0.00 1.56; H2 -0.45 1.48 1.71; H3 -0.91 -0.48 2.03; C4 1.24 -0.45 2.16; C5 1.21 -1.56 3.19; H6 0.35 -2.23 3.04; H7 2.13 -2.17 3.13; H8 1.15 -1.14 4.21; C9 2.49 0.33 2.07; H10 3.37 -0.31 2.28; C11 2.72 1.74 2.31; C12 1.71 2.61 3.04; H13 1.92 2.57 4.12; H14 1.80 3.67 2.73; H15 0.67 2.30 2.88; C16 4.15 2.13 2.70; H17 4.71 1.25 3.06; H18 4.12 2.87 3.51; O19 4.93 2.71 1.64; Ru(s) 1.22 -0.96 0.04; Ru(s) -0.16 1.45 0.07; Ru(s) -1.52 -0.96 0.03; Ru(s) 2.58 1.45 0.11; Ru(s) 3.96 3.75 0.02; Ru(s) 5.30 1.46 0.00"}}, "run_times": ["a search for a fragment's poses with the learned potential PET-MAD (83 atoms): 460 s on 16 vCPUs (AMD EPYC).", "a search for a step's saddles with the learned potential PET-MAD (83 atoms): 446 s on 16 vCPUs (AMD EPYC).", "rev-vdW-DF2 search for a saddle and its ends in our DFT code, with the learned potential PET-MAD choosing the steps, 2 runs (83 atoms): 316 to 608 s each on 16 vCPUs (AMD EPYC).", "rev-vdW-DF2 relaxation of a slab in our DFT code (64 atoms): 29 s on 16 vCPUs (AMD EPYC).", "rev-vdW-DF2 single point on a slab in our DFT code, with a search for lower electronic states, 3 runs (64 to 83 atoms): 18 to 319 s each on 16 vCPUs (AMD EPYC).", "r²SCAN+rVV10 single point on a slab in our DFT code, with a search for lower electronic states, 2 runs (64 to 83 atoms): 115 to 144 s each on 16 vCPUs (AMD EPYC).", "optB88-vdW single point on a slab in our DFT code, with a search for lower electronic states, 2 runs (64 to 83 atoms): 35 to 48 s each on 16 vCPUs (AMD EPYC).", "RPBE single point on a slab in our DFT code, with a search for lower electronic states, 2 runs (64 to 83 atoms): 31 to 40 s each on 16 vCPUs (AMD EPYC).", "searches for saddles and their ends with a learned potential, and not DFT (83 atoms): 19 s on one shared H100.", "rev-vdW-DF2 force constants of an adsorbate by finite differences in our DFT code, 4 runs (83 atoms): 332 to 437 s each on 16 vCPUs (AMD EPYC)."]}